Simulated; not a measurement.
{"formula": "TiNbMnFe", "space_group": "P4mm", "property": "magnetic ordering temperature, exchange couplings and magnons", "method": {"name": "r²SCAN linear response, with a classical Monte Carlo", "program": "The DFT code and UppASD 6.0.2"}, "notes": ["The spins are turned slightly, with all the electrons free to relax, and the energy is mapped on E = −Σ J e·e over pairs of unit vectors, so a positive J favours parallel spins.", "The Curie–Weiss temperature is much rougher than an ordering temperature, and can have the wrong sign where couplings compete.", "A coupling's neighbours are the number of such pairs that an atom of its first site has, on average.", "The remaining notes are on the crystal's structure and ground state.", "r²SCAN can give a metal moments that are too large, or that the real one lacks, and can choose the wrong order."], "caution": "Some of these results are doubtful; see the notes after them.", "structure": {"cell": {"a": 3.021, "c": 5.98}, "sites": [["Ti", "1a", 0, 0, 0], ["Nb", "1a", 0, 0, 0.496], ["Mn", "1b", 0.5, 0.5, 0.2473], ["Fe", "1b", 0.5, 0.5, 0.751]], "relaxed_in": "r²SCAN", "starting_structure": "a calculated one from the Alexandria database"}, "values": {"neel_temperature_K": 356, "mean_field_temperature_K": 451, "curie_weiss_temperature_K": 391, "model_keeps_the_order": true, "magnon_bandwidth_meV": 297, "fastest_magnon_speed_km_per_s": 30, "slowest_magnon_speed_km_per_s": 17, "mean_spins_by_hirshfeld_partitioning_μB": {"Fe": 1.13}, "chief_couplings": [{"pair": "Fe–Fe", "distance_Å": 3.02, "neighbours": 4, "spins": "parallel", "J_meV": 17.2}, {"pair": "Fe–Fe", "distance_Å": 4.27, "neighbours": 4, "spins": "parallel", "J_meV": -1.2}, {"pair": "Fe–Fe", "distance_Å": 5.98, "neighbours": 2, "spins": "opposed", "J_meV": 3.0}, {"pair": "Fe–Fe", "distance_Å": 6.04, "neighbours": 4, "spins": "parallel", "J_meV": 9.8}, {"pair": "Fe–Fe", "distance_Å": 6.7, "neighbours": 8, "spins": "opposed", "J_meV": -0.7}, {"pair": "Fe–Fe", "distance_Å": 9.02, "neighbours": 16, "spins": "opposed", "J_meV": -0.33}, {"pair": "Fe–Fe", "distance_Å": 9.06, "neighbours": 4, "spins": "parallel", "J_meV": 1.1}]}, "ground_state": {"method": "r²SCAN", "program": "dft", "energy_above_hull_meV_per_atom": null, "magnetic_order": "antiferromagnetic"}, "notes_on_the_results": {"notes": ["In this calculation it is a metal. The moments on Ti (0.41 μB), Nb (0.23 μB) and Mn (0.19 μB) count as induced, and not as spins. Induced moments are by Hirshfeld's partitioning. The spins of Fe are given the atoms' own moments, by Hirshfeld's partitioning, since the DFT code's figure for the moment that turns with each is much smaller, or of the other sign. The magnons depend on that choice, and are rough.", "All of one atom's couplings add up to: Fe +117 meV. In such a sum each counts as positive where it favours this order. The model fades them out between 12 and 24 Å, and each sum is of the faded ones, though the chief couplings are given whole. In the model, parallel spins lie 7.8 meV per spin above this order, with the structure held.", "In the model this order is stable against every small turn, so no spiral, canting or other order lies lower.", "Moments this small change their size as they turn, which the model leaves out, so the temperatures may be wrong by a factor of two or more.", "The magnons are from linear spin-wave theory without anisotropy. The higher magnons would be broadened by the electrons' spin flips. The model holds these small moments at a fixed size, so its magnons may be far off.", "The response is on a k-mesh of 972 points, with a smearing of 0.1 eV.", "A metal's distant couplings converge slowly. In our test on 142 metals of up to 16 atoms, by the force theorem, a k-mesh 1.5 times as fine, with the couplings faded out by 36 Å, changed the mean-field temperature by a median 1%. It changed those stiffnesses and magnon speeds that we would give as values by a median 3%, and one in ten by over 14%, and it reversed the order's stability against small turns in 9 of the metals.", "The remaining notes are on the crystal's structure and ground state.", "The energy above the hull isn't given, since it didn't pass our checks."]}, "run_times": {"this_property": ["r²SCAN single point (8 atoms, 243 k-points, spin-polarised, light settings): 15 s on 4 vCPUs (Intel Xeon).", "r²SCAN single point with exchange couplings (8 atoms, 972 k-points, spin-polarised): 8.7 min on 8 vCPUs (Intel Xeon).", "UppASD, classical Heisenberg Monte Carlo temperature scan with the model's ground state and spin waves (2 spins and 1,032 couplings per cell, supercells of some thousands of spins): 11 min on 2 vCPUs (AMD EPYC).", "Together these used 92 vCPU-minutes."]}}